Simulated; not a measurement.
{"formula": "Ca2Pd3PtSb4", "space_group": "P-4m2", "property": "orbital make-up of the electronic states", "method": {"name": "r²SCAN, with Löwdin's projections of the states", "program": "our DFT code", "known_error": "In our tests on 61 crystals, our DFT code and VASP agreed within 0.05 eV on a centre and 1 point on a share nine times in ten, but another choice of orbitals often changes a share by 10 to 60% of itself, and typically moves a centre by 0.1 eV, or by 0.3 for an early metal's d and 0.7 for a metal's p."}, "notes": ["Our DFT code projects the states on free atoms' orbitals, made orthogonal by Löwdin's method, and our own script averages over energy, so counts and shares are approximate.", "A shell's centre is the mean energy of the middle 80% of its filled states, over all its element's atoms, and its marks are the means around their 10% and 90% points. Its count includes its share of the bonds, so a formally empty shell has one too.", "Energies are from the Fermi level, and states are counted down to −12 eV, or −17 for Sb 5s and Sb 5p. A shell may have gaps between its marks, so its centre is a mean and needn't be a level. Weight in a distant band can pull a mark far out, and the centre too.", "Densities of states are of both spins, and are converged to about 5%, except beside narrow peaks and in dips. Those at the Fermi level are averaged over about 0.1 eV, so beside a steep edge they take in its tail.", "The rest of the states lies in shells that aren't named, such as most elements' outer s, or in no orbital, as between the atoms. Most metals' empty p shells aren't projected on, so their neighbours' counts and shares take in part of that weight.", "The empty d shell of Ca is projected on for the shares, and not for the counts.", "The d shell of Ca is wide enough to take in part of the neighbours' states, so its weight at the Fermi level can be too high.", "These states are calculated without spin–orbit coupling, which would split Pt 5d and Sb 5p."], "structure": {"cell": {"a": 4.574, "c": 10.819}, "sites": [["Ca", "2g", 0, 0.5, 0.2326], ["Pd", "1a", 0, 0, 0], ["Pd", "2g", 0, 0.5, 0.6325], ["Pt", "1b", 0.5, 0.5, 0], ["Sb", "1c", 0.5, 0.5, 0.5], ["Sb", "1d", 0, 0, 0.5], ["Sb", "2g", 0, 0.5, 0.8711]], "relaxed_in": "r²SCAN", "starting_structure": "a calculated one from the Alexandria database"}, "values": {"filled_shells": {"Pd 4d": {"electrons_per_atom": 9.4, "centre_eV": -3.48, "lower_mark_eV": -5.1, "upper_mark_eV": -1.8}, "Pt 5d": {"electrons_per_atom": 9.2, "centre_eV": -3.45, "lower_mark_eV": -5.1, "upper_mark_eV": -1.5}, "Sb 5s": {"electrons_per_atom": 1.7, "centre_eV": -9.78, "lower_mark_eV": -11.4, "upper_mark_eV": -3.1}, "Sb 5p": {"electrons_per_atom": 3.7, "centre_eV": -3.61, "lower_mark_eV": -6.0, "upper_mark_eV": -0.6}}, "states_at_the_fermi_level_per_eV_per_atom": 0.4, "mean_states_per_eV_per_atom_in_ranges_from_the_fermi_level": {"−1.5 to 0 eV": 0.54, "−0.3 to 0 eV": 0.49, "0 to 0.3 eV": 0.35, "0 to 1.5 eV": 0.33}, "shares_at_the_fermi_level_percent": {"Sb 5p": 43, "Pd 4d": 17, "Ca 3d": 14, "Pt 5d": 10, "Sb 5s": 5, "the rest": 10}, "states_at_the_fermi_level_per_eV_per_atom_of_its_element": {"Ca 3d": 0.28, "Pd 4d": 0.24, "Pt 5d": 0.4, "Sb 5s": 0.054, "Sb 5p": 0.44}}, "ground_state": {"method": "r²SCAN", "program": "our DFT code", "energy_above_hull_meV_per_atom": 68, "magnetic_order": "none"}, "notes_on_the_results": {"notes": ["Within 1.5 eV of the Fermi level the density of states, per eV and atom and averaged over about 0.1 eV, is highest (0.65) at −1.05 eV. Within 1.5 eV of the Fermi level it is lowest (0.22) at the upper end of that range."]}, "run_times": {"this_property": ["Our DFT code, r²SCAN single point with density of states, 2 runs (10 atoms, 256 k-points, 1,176-point k-mesh for the density of states): 52 to 53 s each on 16 vCPUs (Intel Xeon).", "Of these, the runs added for the analysis of the shells (methods run: r²SCAN) used 14 vCPU-minutes.", "Of these, the runs added for the analysis of the Fermi level (methods run: r²SCAN) used 14 vCPU-minutes.", "A calculation may also rest on runs that weren't added for it."]}}